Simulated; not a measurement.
{"formula": "C28H46Ni", "space_group": "P-1", "property": "refractive index and optical absorption", "method": {"name": "r²SCAN+rVV10 by independent particles, moved to HSE06's gap, without excitons, local fields, phonons or spin–orbit coupling", "program": "dft", "known_error": "We have no test on magnets, and in our tests on 54 other crystals with direct gaps over 1.2 eV, it missed the refractive index measured below the gap by 3% on average."}, "notes": ["In a magnet one shift for all transitions is crude, and those within an ion's own shell, which colour many such crystals, are missing.", "HSE06 can open a false gap in a magnetic chalcogenide, pnictide or intermetallic compound of V, Cr, Fe, Co or Ni that is really a metal, or make a real gap far too wide: in one of our tests three times the measured one.", "The onsets share the error of HSE06's gap. In our tests on 44 magnetic insulators of 3d metals, HSE06 missed the measured gap, mostly an edge of absorption, by 0.7 eV on average, and was usually too wide.", "Coordinates of k are in the reciprocal axes of the conventional cell.", "The remaining notes are on the crystal's structure and ground state.", "Without a U, the gap in r²SCAN+rVV10 of a compound with moments on an open d shell can be several times too narrow.", "r²SCAN+rVV10 can choose the wrong magnetic order, or give one to a crystal that really has none."], "caution": "The crystal's structure or ground state is in some doubt; see the notes after the results.", "structure": {"cell": {"a": 8.406, "b": 8.885, "c": 9.076, "alpha": 82.93, "beta": 81.56, "gamma": 61.96}, "sites": [["Ni", "1a", 0, 0, 0], ["C", "2i", 0.0415, 0.2135, 0.2582], ["C", "2i", 0.0576, 0.6101, 0.6771], ["C", "2i", 0.0752, 0.8062, 0.8409], ["C", "2i", 0.1139, 0.7263, 0.9869], ["C", "2i", 0.1814, 0.8946, 0.8007], ["C", "2i", 0.193, 0.9899, 0.6542], ["C", "2i", 0.2258, 0.1862, 0.1795], ["C", "2i", 0.247, 0.1285, 0.6691], ["C", "2i", 0.2442, 0.7627, 0.0377], ["C", "2i", 0.2847, 0.867, 0.9218], ["C", "2i", 0.2988, 0.5563, 0.2634], ["C", "2i", 0.3186, 0.7104, 0.1874], ["C", "2i", 0.328, 0.8654, 0.5396], ["C", "2i", 0.4835, 0.3263, 0.8248], ["H", "2i", 0.0225, 0.4027, 0.4006], ["H", "2i", 0.0549, 0.6493, 0.0483], ["H", "2i", 0.0647, 0.1173, 0.3516], ["H", "2i", 0.0588, 0.0516, 0.6127], ["H", "2i", 0.0816, 0.51, 0.7668], ["H", "2i", 0.1583, 0.2145, 0.7551], ["H", "2i", 0.1891, 0.5871, 0.6184], ["H", "2i", 0.2102, 0.2793, 0.0847], ["H", "2i", 0.1573, 0.582, 0.2841], ["H", "2i", 0.2417, 0.2039, 0.5635], ["H", "2i", 0.2402, 0.8178, 0.2594], ["H", "2i", 0.3025, 0.0586, 0.1379], ["H", "2i", 0.3053, 0.2024, 0.2556], ["H", "2i", 0.2878, 0.7698, 0.5201], ["H", "2i", 0.3399, 0.933, 0.4329], ["H", "2i", 0.3857, 0.072, 0.699], ["H", "2i", 0.3554, 0.5209, 0.3708], ["H", "2i", 0.3773, 0.9188, 0.925], ["H", "2i", 0.3727, 0.4464, 0.1945], ["H", "2i", 0.3972, 0.4389, 0.8884], ["H", "2i", 0.462, 0.7982, 0.58], ["H", "2i", 0.4376, 0.3512, 0.7137], ["H", "2i", 0.463, 0.2192, 0.8792]], "relaxed_in": "r²SCAN+rVV10", "starting_structure": "a measured one from the Crystallography Open Database"}, "values": {"refractive_index_at_long_wavelengths": 1.67, "electronic_permittivity": 2.79, "refractive_index_at_589_nm": 1.7, "refractive_index_at_589_nm_by_polarisation": {"at 35° from a": 1.68, "at 44° from c": 1.69, "at 48° from c": 1.71}, "birefringence_at_long_wavelengths": 0.019, "birefringence_at_589_nm": 0.031, "abbe_number": 33, "onset_of_direct_absorption_at_1_per_μm_eV": 4.41, "onset_above_band_gap_eV": 1.33, "onset_of_direct_absorption_at_10_per_μm_eV": 4.46, "direct_absorption_at_589_nm_per_μm": 0, "efficiency_of_an_ideal_solar_cell_0.5_μm_thick_by_direct_absorption_percent": 0.0}, "ground_state": {"method": "r²SCAN+rVV10", "program": "dft", "energy_above_hull_meV_per_atom": 85, "magnetic_order": "ferromagnetic", "kind_of_order_is_decided_in_this_method": false}, "notes_on_the_results": {"notes": ["Every transition is moved up by 1.13 eV, which makes the least direct gap 4.25 eV, as in HSE06. The band gap in HSE06 is 3.09 eV, and without a phonon or the flip of a spin nothing is absorbed between the two.", "The transition across r²SCAN+rVV10's least direct gap, at the zone-boundary point k = (0, 0, 0.5), is forbidden or nearly so: its Kane energy 2|p|²/m is under 0.01 eV. The first transition at that point whose mean Kane energy is 1 eV or more lies 0.24 eV higher.", "Some polarisation reaches 1 per μm at 4.40 eV, and at 4.62 eV all of them do, a spread of 0.22 eV. The first polarisation lies at 51° from b and the last at 36° from b, 85° apart.", "Up to 11 eV, the mean ε₂, smoothed by 0.1 eV, has peaks of 1.4 at 4.5 eV, 1.6 at 5.0 eV, 1.8 at 7.2 eV and 1.8 at 7.6 eV.", "Sunlight (AM1.5G) offers 1.4 mA/cm² above the band gap of 3.09 eV, of which a film 500 nm thick on a mirror, with no reflection at its front, absorbs 0.0 by direct transitions. With only the radiative loss of a perfect absorber with that gap, a film's efficiency would be 0.0%.", "The remaining notes are on the crystal's structure and ground state.", "Its volume ends 7% smaller than in the measured structure from which it began. The calculation leaves out thermal and zero-point expansion.", "The magnetic order is undecided, since the lowest states are too close to rank with confidence. The spins lie 8.4 Å or more apart and hardly couple, so they would be paramagnetic at all but the lowest temperatures.", "The gap depends on the order: in r²SCAN+rVV10 and on the same k-points, another state, with opposed spins and no net moment, has a gap that is 0.08 eV wider."]}, "run_times": {"this_property": ["HSE06 single point with band energies (75 atoms, 18 k-points, bands at 7 k-points, spin-polarised): 2.1 min on 32 vCPUs (Intel Xeon).", "r²SCAN+rVV10 single point with independent-particle optics (75 atoms, 80 k-points, 253 bands, k·p interpolation between the k-points, spin-polarised): 2.3 min on 16 vCPUs (Intel Xeon).", "r²SCAN+rVV10 single point with independent-particle optics (75 atoms, 80 k-points, 1 k-point for the optics, 104 empty bands, spin-polarised): 2.5 min on 16 vCPUs (Intel Xeon).", "Together these used 2.4 vCPU-hours."]}}